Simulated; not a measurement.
{"material": "Au₂Ga on Si(110)", "family": "metallic compounds on silicon and germanium", "design": {"semiconductor": "Si", "face": "(110)", "contact": "Au2Ga"}, "name": "Au₂Ga on Si(110)", "semiconductor": "Si", "semiconductor_face": "(110)", "contact": "Au2Ga", "contact_structure": "relaxed from COD 1510410", "contact_space_group": "Cmc2_1", "spin": "none, so any magnetic order is left out", "terminating_element": null, "segregated_element": null, "method": "Periodic cells of alternating semiconductor and contact, each with two interfaces and its own orientation of the contact, which takes the strain. The learned potential PET-MAD chose each cell's endings and arrangement. Our DFT code then relaxed all but the semiconductor's middle in r²SCAN (PAW, 480 eV). A barrier joins r²SCAN's Fermi level to the bulk's HSE06 band edges through the electrostatic potential in that middle, with spin–orbit coupling in the valence edge. It and the interface energy are means of the cell's two interfaces. The interface energy is against the bulk semiconductor and the strained contact, whose strain energy is the learned potential's, at the chemical potentials given, and against the pure element for any added atoms. A relaxation has settled once its forces are under 0.12 eV/Å and the next step promises under 0.03 eV, or once they are under 0.35 eV/Å and two steps have gained under 0.03 eV.", "check_against_measurements": {"summary": "This method failed its comparison with measurements on such contacts. Against published barriers of 12 compound contacts on Si and Ge, half of them sputtered nitrides and most with one reading, it was 0.30 eV off (root mean square). The difference between two contacts was 0.36 eV off, which is worse than the 0.26 eV of predicting none, and had the right sign in only 7 of 18 pairs that differ by 0.2 eV or more. Three of the nitrides, including the worst miss, had an amorphous layer at the interface, which the calculation lacks, but it fails without them too. SiGe and interface energies are unchecked. So these values are this method's, and aren't known to be a real contact's.", "properties": {}}, "notes": ["with one cell, the barrier is that of the arrangement found, and another search could give a different one", "every interface is clean and at 0 K; the search lets the outer 3 to 4 Å of each crystal mix, which for a reactive metal can take up most or all of the contact, as that may be only 11 Å thick", "the search is short and can miss the lowest arrangement, and the barriers have no image lowering or band bending", "the k-mesh is shifted to leave out the zone's centre, so states at a band's very edge aren't sampled; a negative barrier means that the Fermi level lies in the band, and its size is rough", "VASP supplied the band edges' small steps from the k-mesh to the true extrema, and the spin–orbit shift"], "caution": "Some of these results are doubtful; see the notes after them.", "electron_barrier_eV": 0.76, "hole_barrier_eV": 0.36, "hse06_band_gap_eV": 1.12, "interface_energy_J_per_m2": 0.35, "values_are": "means over the cells", "cells_without_a_result": 0, "barrier_standard_error_eV": 0.14, "barrier_standard_error_is": "from the 0.14 eV by which such a contact's cells usually scatter", "chemical_potentials_against_the_elements_eV": {"Si": 0.0, "Au": -0.1, "Ga": -0.21}, "cells": [{"contact_face": "(010)", "contact_strains_percent": [-3.0, -6.7], "area_angstrom2": 62.8, "formula": "Au48Ga27Si78", "electron_barrier_eV": 0.76, "hole_barrier_eV": 0.36, "interface_energy_J_per_m2": 0.35, "k_mesh": [4, 4, 1], "largest_force_eV_per_angstrom": 0.076, "relaxation_settled": true, "thickest_mixed_layer_angstrom": 0.0, "contact_atoms": 75, "contact_atoms_over_3.6_angstrom_from_the_semiconductors": 61, "structure_from_the_learned_potential": {"lattice_angstrom": [[3.846, 5.44, 0.0], [-7.693, 5.44, 0.0], [-4.522, -0.809, 46.487]], "species": ["Ga", "Ga", "Ga", "Au", "Au", "Au", "Au", "Au", "Au", "Au", "Ga", "Au", "Ga", "Ga", "Au", "Si", "Si", "Si", "Si", "Si", "Si", "Si", "Si", "Si", "Si", "Si", "Si", "Si", "Si", "Si", "Si", "Si", "Si", "Si", "Si", "Si", "Si", "Si", "Si", "Si", "Si", "Si", "Si", "Si", "Si", "Si", "Si", "Si", "Si", "Si", "Si", "Si", "Si", "Si", "Si", "Si", "Si", "Si", "Si", "Si", "Si", "Si", "Si", "Si", "Si", "Si", "Si", "Si", "Si", "Si", "Si", "Si", "Si", "Si", "Si", "Si", "Si", "Si", "Si", "Si", "Si", "Si", "Si", "Si", "Si", "Si", "Si", "Si", "Si", "Si", "Si", "Si", "Si", "Ga", "Ga", "Ga", "Au", "Au", "Au", "Au", "Au", "Au", "Au", "Ga", "Au", "Ga", "Ga", "Au", "Au", "Au", "Au", "Au", "Au", "Au", "Ga", "Ga", "Ga", "Ga", "Ga", "Ga", "Au", "Au", "Au", "Au", "Au", "Au", "Au", "Au", "Au", "Ga", "Ga", "Ga", "Au", "Au", "Au", "Au", "Au", "Au", "Ga", "Ga", "Ga", "Au", "Au", "Au", "Au", "Au", "Au", "Au", "Au", "Au", "Ga", "Ga", "Ga"], "cartesian_positions_angstrom": [[2.314, 5.361, -16.413], [-2.535, 8.686, -16.317], [-0.517, 6.2, -16.141], [-5.187, 5.49, -15.6], [-5.004, 8.389, -15.679], [-0.038, 1.904, -15.644], [-1.733, 4.176, -15.209], [-0.309, 8.346, -14.858], [0.986, 4.624, -14.119], [-3.042, 7.816, -13.789], [-1.997, 1.74, -13.761], [-3.901, 10.69, -13.726], [-5.941, 7.068, -13.6], [-3.506, 5.259, -13.576], [-0.992, 6.14, -12.983], [-3.807, 9.507, -11.634], [-0.066, 4.228, -11.63], [-1.904, 2.747, -11.534], [-1.854, 8.081, -11.543], [1.882, 2.829, -11.526], [-3.837, 4.08, -11.495], [-3.816, 10.862, -9.672], [1.953, 6.787, -9.65], [-5.787, 6.836, -9.637], [0.013, 5.453, -9.612], [-3.859, 5.472, -9.61], [-1.915, 6.793, -9.576], [-1.913, 2.718, -7.717], [-3.842, 9.53, -7.714], [-3.841, 4.089, -7.697], [1.928, 2.724, -7.693], [0.01, 4.081, -7.695], [-1.922, 8.175, -7.677], [-1.92, 6.801, -5.765], [-5.764, 6.8, -5.771], [-1.92, 1.367, -5.779], [-3.842, 5.44, -5.767], [0.0, 0.004, -5.778], [0.004, 5.442, -5.771], [-3.846, 4.08, -3.846], [-3.846, 9.519, -3.846], [0.0, 4.08, -3.846], [-1.923, 8.159, -3.846], [1.923, 2.72, -3.846], [-1.923, 2.72, -3.846], [-1.923, 6.8, -1.923], [-5.77, 6.8, -1.923], [-1.923, 1.36, -1.923], [-3.846, 5.44, -1.923], [0.0, 0.0, -1.923], [0.0, 5.44, -1.923], [-3.846, 4.08, 0.0], [-3.846, 9.519, 0.0], [0.0, 4.08, 0.0], [-1.923, 8.159, 0.0], [1.923, 2.72, 0.0], [-1.923, 2.72, 0.0], [-1.923, 6.8, 1.923], [-5.77, 6.8, 1.923], [-1.923, 1.36, 1.923], [-3.846, 5.44, 1.923], [0.0, 0.0, 1.923], [0.0, 5.44, 1.923], [-3.846, 4.08, 3.846], [-3.846, 9.519, 3.846], [0.0, 4.08, 3.846], [-1.923, 8.159, 3.846], [1.923, 2.72, 3.846], [-1.923, 2.72, 3.846], [-1.926, 6.801, 5.776], [-5.772, 6.8, 5.783], [-1.925, 1.36, 5.781], [-3.85, 5.439, 5.768], [-0.003, -0.002, 5.773], [-0.003, 5.44, 5.759], [-0.005, 4.07, 7.668], [-3.85, 4.074, 7.686], [-3.854, 9.524, 7.704], [-1.932, 8.159, 7.707], [-5.772, 8.153, 7.723], [-1.93, 2.711, 7.721], [-0.012, 5.429, 9.575], [-3.849, 5.443, 9.596], [-3.856, 10.889, 9.627], [-1.927, 6.8, 9.642], [-5.769, 6.794, 9.668], [1.903, 6.795, 9.669], [0.004, 3.984, 11.409], [-3.864, 4.062, 11.491], [-3.862, 9.503, 11.521], [-1.938, 8.146, 11.59], [-5.757, 8.103, 11.64], [-1.95, 2.691, 11.637], [0.088, 5.392, 13.329], [-3.885, 5.496, 13.436], [-3.936, 10.78, 13.601], [-1.834, 7.066, 13.728], [-1.985, 1.715, 13.854], [-5.866, 7.153, 13.889], [1.704, 4.451, 15.15], [-1.684, 4.357, 14.983], [-4.35, 3.508, 15.437], [-3.396, 8.935, 15.397], [-0.011, 2.535, 15.633], [-3.777, 6.265, 15.909], [-0.987, 6.562, 16.231], [-6.276, 5.663, 16.123], [1.57, 6.846, 16.701], [-2.392, 6.616, 18.408], [-4.865, 8.352, 17.857], [0.092, 4.503, 17.653], [-5.043, 5.448, 18.426], [0.23, 1.629, 18.106], [-2.735, 3.872, 17.942], [-2.712, 9.047, 19.124], [2.402, 5.235, 18.73], [-0.026, 7.266, 18.963], [-3.404, 5.341, 20.577], [-5.875, 7.16, 20.297], [-0.914, 3.475, 19.854], [-2.08, 7.455, 21.252], [-4.486, 9.13, 21.06], [0.625, 5.376, 20.65], [-5.727, 4.88, 21.628], [-0.608, 1.146, 20.975], [-3.084, 2.857, 21.195], [-4.466, 6.987, 23.096], [0.777, 3.123, 22.583], [-1.497, 4.922, 22.472], [-2.742, 8.878, 23.665], [2.185, 5.219, 23.062], [-0.435, 7.168, 23.322], [-3.875, 4.303, 23.985], [-7.093, 6.061, 24.072], [-1.733, 2.315, 23.801], [-5.059, 8.94, 25.214], [0.406, 5.366, 25.027], [-2.237, 6.715, 25.251], [-4.826, 6.286, 25.669], [0.256, 2.67, 25.781], [-1.95, 4.204, 25.791], [-2.269, 9.608, 26.185], [2.853, 5.916, 26.584], [0.126, 7.869, 26.463], [-3.746, 7.631, 27.642], [1.506, 3.81, 28.03], [-1.202, 5.754, 27.892], [-6.374, 6.333, 28.24], [-1.235, 2.899, 28.068], [-3.912, 4.731, 28.13], [-3.849, 9.758, 29.16], [1.171, 6.294, 28.683], [-1.501, 8.135, 28.853]]}, "structure_relaxed_in_r2scan": {"lattice_angstrom": [[3.846, 5.44, 0.0], [-7.693, 5.44, 0.0], [-4.576, -0.821, 46.414]], "species": ["Ga", "Ga", "Ga", "Au", "Au", "Au", "Au", "Au", "Au", "Au", "Ga", "Au", "Ga", "Ga", "Au", "Si", "Si", "Si", "Si", "Si", "Si", "Si", "Si", "Si", "Si", "Si", "Si", "Si", "Si", "Si", "Si", "Si", "Si", "Si", "Si", "Si", "Si", "Si", "Si", "Si", "Si", "Si", "Si", "Si", "Si", "Si", "Si", "Si", "Si", "Si", "Si", "Si", "Si", "Si", "Si", "Si", "Si", "Si", "Si", "Si", "Si", "Si", "Si", "Si", "Si", "Si", "Si", "Si", "Si", "Si", "Si", "Si", "Si", "Si", "Si", "Si", "Si", "Si", "Si", "Si", "Si", "Si", "Si", "Si", "Si", "Si", "Si", "Si", "Si", "Si", "Si", "Si", "Si", "Ga", "Ga", "Ga", "Au", "Au", "Au", "Au", "Au", "Au", "Au", "Ga", "Au", "Ga", "Ga", "Au", "Au", "Au", "Au", "Au", "Au", "Au", "Ga", "Ga", "Ga", "Ga", "Ga", "Ga", "Au", "Au", "Au", "Au", "Au", "Au", "Au", "Au", "Au", "Ga", "Ga", "Ga", "Au", "Au", "Au", "Au", "Au", "Au", "Ga", "Ga", "Ga", "Au", "Au", "Au", "Au", "Au", "Au", "Au", "Au", "Au", "Ga", "Ga", "Ga"], "cartesian_positions_angstrom": [[2.271, 5.353, -16.343], [-2.535, 8.66, -16.295], [-0.515, 6.21, -16.171], [-5.228, 5.46, -15.598], [-5.025, 8.365, -15.623], [-0.044, 1.883, -15.649], [-1.732, 4.197, -15.224], [-0.284, 8.33, -14.849], [0.971, 4.615, -14.053], [-3.032, 7.843, -13.762], [-1.982, 1.785, -13.788], [-3.934, 10.702, -13.692], [-5.94, 7.022, -13.576], [-3.516, 5.263, -13.607], [-1.003, 6.14, -12.958], [-3.82, 9.49, -11.622], [-0.053, 4.213, -11.62], [-1.899, 2.752, -11.544], [-1.859, 8.092, -11.523], [1.872, 2.806, -11.515], [-3.84, 4.08, -11.507], [-3.822, 10.859, -9.664], [1.954, 6.791, -9.648], [-5.792, 6.821, -9.624], [0.017, 5.456, -9.613], [-3.861, 5.465, -9.611], [-1.921, 6.79, -9.574], [-1.91, 2.718, -7.718], [-3.845, 9.523, -7.716], [-3.842, 4.083, -7.702], [1.926, 2.718, -7.691], [0.014, 4.081, -7.7], [-1.925, 8.171, -7.679], [-1.92, 6.8, -5.765], [-5.765, 6.796, -5.77], [-1.92, 1.368, -5.78], [-3.841, 5.434, -5.771], [-0.001, -0.001, -5.781], [0.003, 5.441, -5.774], [-3.846, 4.08, -3.846], [-3.846, 9.519, -3.846], [0.0, 4.08, -3.846], [-1.923, 8.159, -3.846], [1.923, 2.72, -3.846], [-1.923, 2.72, -3.846], [-1.923, 6.8, -1.923], [-5.77, 6.8, -1.923], [-1.923, 1.36, -1.923], [-3.846, 5.44, -1.923], [0.0, 0.0, -1.923], [0.0, 5.44, -1.923], [-3.846, 4.08, 0.0], [-3.846, 9.519, 0.0], [0.0, 4.08, 0.0], [-1.923, 8.159, 0.0], [1.923, 2.72, 0.0], [-1.923, 2.72, 0.0], [-1.923, 6.8, 1.923], [-5.77, 6.8, 1.923], [-1.923, 1.36, 1.923], [-3.846, 5.44, 1.923], [0.0, 0.0, 1.923], [0.0, 5.44, 1.923], [-3.846, 4.08, 3.846], [-3.846, 9.519, 3.846], [0.0, 4.08, 3.846], [-1.923, 8.159, 3.846], [1.923, 2.72, 3.846], [-1.923, 2.72, 3.846], [-1.926, 6.804, 5.78], [-5.77, 6.804, 5.787], [-1.922, 1.362, 5.785], [-3.848, 5.437, 5.772], [-0.001, -0.004, 5.78], [-0.002, 5.441, 5.763], [-0.005, 4.075, 7.677], [-3.846, 4.072, 7.692], [-3.85, 9.524, 7.714], [-1.93, 8.157, 7.72], [-5.773, 8.157, 7.729], [-1.927, 2.709, 7.73], [-0.001, 5.434, 9.585], [-3.85, 5.44, 9.602], [-3.853, 10.891, 9.637], [-1.926, 6.794, 9.648], [-5.767, 6.795, 9.666], [1.911, 6.8, 9.68], [0.009, 3.981, 11.425], [-3.861, 4.053, 11.499], [-3.862, 9.501, 11.538], [-1.941, 8.15, 11.595], [-5.749, 8.102, 11.639], [-1.945, 2.701, 11.645], [0.136, 5.384, 13.351], [-3.884, 5.556, 13.383], [-3.95, 10.752, 13.619], [-1.823, 7.049, 13.716], [-1.947, 1.721, 13.854], [-5.871, 7.138, 13.876], [1.749, 4.459, 15.193], [-1.683, 4.374, 14.985], [-4.314, 3.496, 15.48], [-3.332, 8.918, 15.418], [0.004, 2.557, 15.598], [-3.796, 6.242, 15.903], [-0.997, 6.574, 16.242], [-6.307, 5.686, 16.128], [1.558, 6.906, 16.666], [-2.43, 6.624, 18.399], [-4.881, 8.355, 17.789], [0.064, 4.524, 17.654], [-5.065, 5.445, 18.415], [0.201, 1.652, 18.057], [-2.75, 3.868, 18.015], [-2.71, 9.035, 19.077], [2.387, 5.233, 18.701], [-0.025, 7.19, 18.941], [-3.372, 5.317, 20.551], [-5.868, 7.195, 20.25], [-0.903, 3.439, 19.862], [-2.07, 7.442, 21.275], [-4.438, 9.111, 21.076], [0.612, 5.338, 20.643], [-5.694, 4.908, 21.601], [-0.59, 1.096, 20.922], [-3.074, 2.811, 21.183], [-4.396, 6.994, 23.121], [0.784, 3.129, 22.527], [-1.512, 4.907, 22.505], [-2.697, 8.909, 23.654], [2.217, 5.245, 23.051], [-0.447, 7.199, 23.34], [-3.909, 4.297, 23.977], [-7.035, 6.121, 24.007], [-1.716, 2.315, 23.812], [-5.004, 8.975, 25.14], [0.371, 5.312, 24.914], [-2.242, 6.742, 25.297], [-4.853, 6.28, 25.659], [0.306, 2.714, 25.771], [-1.948, 4.21, 25.767], [-2.271, 9.594, 26.196], [2.784, 5.984, 26.448], [0.146, 7.83, 26.441], [-3.8, 7.623, 27.639], [1.501, 3.809, 27.961], [-1.253, 5.737, 27.883], [-6.437, 6.335, 28.163], [-1.23, 2.887, 28.081], [-3.926, 4.708, 28.059], [-3.896, 9.787, 29.126], [1.154, 6.282, 28.607], [-1.54, 8.139, 28.792]]}}], "notes_on_the_results": {"notes": ["the chemical potentials given are in the middle of the range that the two crystals allow; the search could add or remove atoms at those, as if from a reservoir, and the interface energy includes what that gained; had the two crystals been their only source, with pure elements left over, the same cells would give about 0.4 J/m², or less if those elements reacted in turn", "the learned potential has this contact's own cell up to 4% from r²SCAN's, so its choice of cells, and the strain energy that the interface energy rests on, are less sure"]}, "run_times": ["structure search with the learned potential PET-MAD (153 atoms): 828 s on 16 vCPUs (AMD EPYC).", "r²SCAN relaxation in our DFT code (153 atoms): 128 s on 16 vCPUs (AMD EPYC).", "r²SCAN single point in our DFT code (153 atoms): 1,212 s on 16 vCPUs (AMD EPYC)."]}